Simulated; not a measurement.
{"formula": "KTlTcF6", "space_group": "P-31c", "property": "band gap", "method": {"name": "HSE06, without phonons or spin–orbit coupling", "program": "dft", "known_error": "In our one test on a magnet of a 4d or 5d metal HSE06's gap was about 2 eV wider than the measured one, and in 44 magnetic insulators of 3d metals it missed by 0.7 eV on average."}, "notes": ["HSE06's band edges were sought on its k-mesh, at points where the ground state's bands lie at or near their edges, and where its own levels pointed to a narrower gap. So a place that symmetry doesn't fix is usually taken from those bands, and is only rough.", "Excitations within a partly filled d shell can absorb light far below this gap.", "Spin–orbit coupling, which is left out, may change this gap.", "Coordinates of k are in the reciprocal axes of the conventional cell.", "The remaining notes are on the crystal's structure and ground state.", "r²SCAN can choose the wrong magnetic order, or give one to a crystal that really has none."], "caution": "The crystal's structure or ground state is in some doubt; see the notes after the results.", "structure": {"cell": {"a": 6.438, "c": 9.394}, "sites": [["K", "2c", "1/3", "2/3", 0.25], ["Tl", "2b", 0, 0, 0], ["Tc", "2d", "2/3", "1/3", 0.25], ["F", "12i", 0.0814, 0.4166, 0.6347]], "relaxed_in": "r²SCAN", "starting_structure": "a calculated one from the Alexandria database"}, "values": {"band_gap_eV": 4.31, "gap_type": "indirect", "valence_top_at": "near k = (0.33, 0.33, 0.33)", "conduction_bottom_at": "Γ", "least_direct_gap_eV": 4.37, "least_direct_gap_at": "near k = (0.33, 0.33, 0.33)", "band_gap_with_spin_orbit_eV": null}, "ground_state": {"method": "r²SCAN", "program": "dft", "energy_above_hull_meV_per_atom": 38, "band_gap_eV": 2.8, "band_gap_with_spin_orbit_eV": 2.73, "magnetic_order": "antiferromagnetic", "kind_of_order_is_decided_in_this_method": false}, "notes_on_the_results": {"notes": ["HSE06 with spin–orbit coupling isn't set up here for magnets. The change that the coupling makes in r²SCAN would leave a gap of 4.24 eV, but what it does to this partly filled shell there needn't hold in HSE06.", "The remaining notes are on the crystal's structure and ground state.", "The magnetic order is undecided, since the lowest states are too close to rank with confidence.", "The gap depends on the order: in r²SCAN and on the same k-points, another state, with a net moment of 3.0 μB per formula unit, has a gap that is 0.20 eV narrower."]}, "run_times": {"this_property": ["HSE06 single point (18 atoms, 24 k-points, spin-polarised): 47 s on 16 vCPUs (Intel Xeon)."]}}